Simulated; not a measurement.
{"formula": "Ti2MoGa", "space_group": "P4/mmm", "property": "electric field gradients and quadrupole couplings", "method": {"name": "r²SCAN", "program": "dft", "known_error": "In our tests on 74 crystals, 83 quadrupole couplings of various elements lay typically 10% from the measured ones, and within 25% four times in five, though small ones can be far off."}, "notes": ["The gradients are for atoms at rest. Vzz is the tensor's principal value of largest size. A coupling is the size of eQVzz/h, for the isotope's tabulated quadrupole moment Q (Stone, IAEA, INDC(NDS)-0833, 2021)."], "caution": "Some of these results are doubtful; see the notes after them.", "structure": {"cell": {"a": 3.248, "c": 5.969}, "sites": [["Ti", "2g", 0, 0, 0.24], ["Mo", "1c", 0.5, 0.5, 0], ["Ga", "1d", 0.5, 0.5, 0.5]], "relaxed_in": "r²SCAN", "starting_structure": "a calculated one from the Open Quantum Materials Database"}, "values": {"sites": {"Ti": {"Vzz_1e21_V_per_m2": 0.01}, "Mo": {"Vzz_1e21_V_per_m2": 7.98, "asymmetry": 0.0, "isotope": "95Mo", "quadrupole_coupling_size_MHz": 4.25, "highest_NQR_line_MHz": 1.27}, "Ga": {"Vzz_1e21_V_per_m2": -5.11, "asymmetry": 0.0, "Vzz_axis": "along c (towards a neighbouring Mo)", "isotope": "69Ga", "quadrupole_coupling_size_MHz": 21.1, "highest_NQR_line_MHz": 10.6}}}, "ground_state": {"method": "r²SCAN", "program": "dft", "energy_above_hull_meV_per_atom": 11, "magnetic_order": "none"}, "notes_on_the_results": {"notes": ["By Löwdin's projections, Ga's p orbital along the axis of Vzz holds 0.98 electrons, and the two across it 0.85 each on average. These counts move charge from anions to cations, so they compare only between sites with like neighbours, and to about 0.03 electron. In our tests an imbalance of under 0.2 electron followed the gradient poorly.", "At Ti and Mo, a coarser mesh of k-points may change the gradient by up to a quarter, or by 0.04 × 10²¹ V/m² where it is small.", "At Ti the asymmetry comes out as 0.00, and 49Ti's coupling and highest NQR line as 0.081 and 0.017 MHz. Only Vzz is given as a value, and it shows only that the gradient is near zero, since in a metal so small a one may be mostly the k-mesh's noise.", "The remaining notes are on the crystal's structure and ground state.", "The crystal lies 11 meV per atom above another structure of this formula, one from our own calculations in space group Cmcm."]}, "run_times": {"this_property": ["r²SCAN single point with electric field gradients (4 atoms, 15,028 k-points): 13 s on 16 vCPUs (AMD EPYC).", "r²SCAN single point with electric field gradients (4 atoms, 6,084 k-points): 23 s on 4 vCPUs (AMD EPYC).", "r²SCAN single point (4 atoms, 3,200 k-points): 20 s on 4 vCPUs (AMD EPYC).", "Together these used 6.3 vCPU-minutes."]}}